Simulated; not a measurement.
{"formula": "LaCu", "space_group": "Pm-3m", "property": "orbital make-up of the electronic states", "method": {"name": "r²SCAN, with Löwdin's projections of the states", "program": "our DFT code", "known_error": "In our tests on 61 crystals, our DFT code and VASP agreed within 0.05 eV on a centre and 1 point on a share nine times in ten, but another choice of orbitals often changes a share by 10 to 60% of itself, and typically moves a centre by 0.1 eV, or by 0.3 for an early metal's d and 0.7 for a metal's p."}, "notes": ["Our DFT code projects the states on free atoms' orbitals, made orthogonal by Löwdin's method, and our own script averages over energy, so counts and shares are approximate.", "A shell's centre is the mean energy of the middle 80% of its filled states, over all its element's atoms, and its marks are the means around their 10% and 90% points. Its count includes its share of the bonds, so a formally empty shell has one too.", "Energies are from the Fermi level, and states are counted down to −12 eV, or −17 for La 5d. A shell may have gaps between its marks, so its centre is a mean and needn't be a level. Weight in a distant band can pull a mark far out, and the centre too.", "Densities of states are of both spins, and are converged to about 5%, except beside narrow peaks and in dips. Those at the Fermi level are averaged over about 0.1 eV, so beside a steep edge they take in its tail.", "The rest of the states lies in shells that aren't named, such as most elements' outer s, or in no orbital, as between the atoms. Most metals' empty p shells aren't projected on, so their neighbours' counts and shares take in part of that weight.", "The d shell of La is wide enough to take in part of the neighbours' states, so its weight in the filled states and at the Fermi level can be too high.", "The f shell of La is empty in the free atom, so its count is mixed in from other states, and its weight in the filled states and at the Fermi level depends much on the projection."], "caution": "The crystal's structure or ground state is in some doubt; see the notes after the results.", "values": {"filled_shells": {"La 5d": {"electrons_per_atom": 2.4, "centre_eV": -1.88, "lower_mark_eV": -3.8, "upper_mark_eV": -0.2}, "La 4f": {"electrons_per_atom": 0.2, "centre_eV": -1.43, "lower_mark_eV": -3.3, "upper_mark_eV": -0.1}, "Cu 3d": {"electrons_per_atom": 9.7, "centre_eV": -3.03, "lower_mark_eV": -3.4, "upper_mark_eV": -2.6}}, "states_at_the_fermi_level_per_eV_per_atom": 0.68, "mean_states_per_eV_per_atom_in_ranges_from_the_fermi_level": {"−1.5 to 0 eV": 0.63, "−0.3 to 0 eV": 0.79, "0 to 0.3 eV": 0.96, "0 to 1.5 eV": 1.05}, "shares_at_the_fermi_level_percent": {"La 5d": 62, "La 4f": 9, "Cu 3d": 8, "the rest": 22}, "states_at_the_fermi_level_per_eV_per_atom_of_its_element": {"La 5d": 0.84, "La 4f": 0.12, "Cu 3d": 0.11}}, "structure": {"cell": {"a": 3.649}, "sites": [["La", "1a", 0, 0, 0], ["Cu", "1b", 0.5, 0.5, 0.5]], "relaxed_in": "r²SCAN", "starting_structure": "a calculated one from the Alexandria database"}, "ground_state": {"method": "r²SCAN", "program": "our DFT code", "energy_above_hull_meV_per_atom": 52, "magnetic_order": "none"}, "notes_on_the_results": {"notes": ["Within 1.5 eV of the Fermi level the density of states, per eV and atom and averaged over about 0.1 eV, is highest (1.83) at the upper end of that range. Within 1.5 eV of the Fermi level it is lowest (0.21) at the lower end of that range.", "The remaining notes are on the crystal's structure and ground state.", "The crystal lies 52 meV per atom above another structure of this formula, one from the Materials Project in space group Pnma."]}, "run_times": {"this_property": ["Our DFT code, r²SCAN single point with density of states (2 atoms, 10×10×10 k-mesh, 18×18×18 k-mesh for the density of states): 11 s on 4 vCPUs (Intel Xeon)."]}}